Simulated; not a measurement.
{"formula": "Rb2CuTaSe4", "space_group": "Fddd", "property": "point defect", "of": {"defect": "F on Se's site"}, "method": {"name": "HSE06 supercell at one k-point, with the atoms held where r²SCAN+rVV10 left them after a search in PBEsol, and corrected for its size", "program": "VASP 6.6.1, with our DFT code for the band gap and the permittivities, and pydefect 0.10.1 for the correction"}, "notes": ["Charges from +1 to −1 were calculated, in a supercell of 48 atoms whose images lie 11.0 Å apart. There, at one mean-value k-point, away from Γ, VASP relaxed twelve defect structures with PBEsol, and then, with r²SCAN+rVV10, the best at each charge that the defect held. A relaxation stops, often at its first step in the second functional, once it is predicted to gain under 4 meV more in the first or 8 meV in the second, and that gain is counted. One that runs out of steps may have up to 50 meV left. The size correction (after Kumagai and Oba) uses a static permittivity of 6.3 to 7.5 by axis.", "Only the nearest neighbours are listed, so longer bonds may be left out.", "The remaining notes are on the crystal's structure and ground state.", "r²SCAN+rVV10 puts Cu's and Ag's filled d levels too high, so such a compound's gap is typically 0.6 to 1.1 eV too narrow, and can close."], "caution": "Some of these results are doubtful; see the notes after them.", "structure": {"origin_choice": 2, "cell": {"a": 5.737, "b": 13.816, "c": 24.436}, "sites": [["Rb", "16g", 0.125, 0.125, 0.4457], ["Cu", "8a", 0.125, 0.125, 0.125], ["Ta", "8b", 0.125, 0.125, 0.625], ["Se", "32h", 0.1198, 0.2747, 0.9314]], "relaxed_in": "r²SCAN+rVV10", "starting_structure": "a measured one from the Crystallography Open Database"}, "values": {"host_band_gap_eV": 2.91, "stable_charges": [1, 0, -1], "transition_levels": [{"charges": "+1/0", "above_valence_band_eV": 1.82, "below_conduction_band_eV": 1.08}, {"charges": "0/-1", "above_valence_band_eV": 2.64, "below_conduction_band_eV": 0.26}]}, "ground_state": {"method": "r²SCAN+rVV10", "program": "our DFT code", "energy_above_hull_meV_per_atom": 0, "magnetic_order": "none"}, "notes_on_the_results": {"notes": ["VASP then ran HSE06 on three of the defect's structures and on the perfect cell, with the atoms held. Those are the states that were stable in r²SCAN or might become so, and the hybrid hasn't tested any other charge. The valence-band top is the perfect cell's highest level, moved by r²SCAN's step from its k-point to the true top, and the gap of 2.9 eV is HSE06's by our DFT code. These values leave out spin–orbit coupling, which narrows the ground state's gap by 0.04 eV.", "As the Fermi level rises through the gap, the defect's charge goes from +1 to 0, then −1. (+1/0) lies 1.82 eV above the valence-band top and 1.08 eV below the conduction-band bottom. (0/−1) lies 2.64 eV above the valence-band top and 0.26 eV below the conduction-band bottom.", "Counting from the valence-band top, the study from r²SCAN+rVV10's energies, in the same gap, has (+1/0) at 1.70 eV; (0/−1) at 2.46 eV.", "At a charge of +1, it has 1 Ta at 1.91 Å, where Se had 1 Ta at 2.41 Å and 1 Cu at 2.44 Å (of which 1 Cu is now 3.21 Å away), and lies 0.6 Å off the site. At a charge of 0, with one unpaired electron and 65% of the atoms' spin on one Ta, it has 1 Ta at 1.98 Å and 2 Rb at 2.87 to 2.91 Å, where Se had 1 Ta at 2.41 Å and 1 Cu at 2.44 Å (of which 1 Cu is now 3.31 Å away), and lies 1.0 Å off the site. At a charge of −1, it has 1 Ta at 2.03 Å and 2 Rb at 2.73 to 2.77 Å, where Se had 1 Ta at 2.41 Å and 1 Cu at 2.44 Å (of which 1 Cu is now 3.23 Å away), and lies 1.3 Å off the site.", "HSE06 often makes so wide a gap too narrow, by a few tenths of an eV or, in the widest, by over 2 eV, so levels may lie further from one edge or both than is given, and one just inside the true gap may be missed."], "on_the_method": {"known_error": "Twenty donors' levels were 0.13 eV from measured ones on average, but the eight deeper than 0.1 eV were 0.3 off and the worst 1.2."}}, "run_times": {"this_property": ["Our DFT code, r²SCAN single point, 2 runs (16 atoms): 17 s (20 k-points) and 29 s (80 k-points) on 4 vCPUs (AMD EPYC).", "Our DFT code, r²SCAN single point with band energies, 2 runs (16 atoms, 20 k-points): 12 s (bands at 27 k-points) and 17 s (bands at 64 k-points) on 16 vCPUs (AMD EPYC).", "Our DFT code, HSE06 single point with band energies (16 atoms, 24 k-points, bands at 4 k-points): 3.4 min on 16 vCPUs (Intel Xeon).", "Our DFT code, r²SCAN single point with band energies (16 atoms, 75 k-points, bands at 4 k-points): 32 s on 4 vCPUs (Intel Xeon).", "Our DFT code, r²SCAN DFPT Γ-point phonons, permittivity and Born charges with their ground state (16 atoms, 40 k-points, further k-points of its own for the field's response): 76 s on 16 vCPUs (Intel Xeon).", "pydefect, finite-size charge corrections, 13 runs: 1 to 3 s each on 4 vCPUs (AMD EPYC), summing to 31 s.", "Its runs, timed or not, include those on the perfect crystal, and the semilocal search for the defect's structures."]}}